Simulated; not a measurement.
{"formula": "Cs2CuBr4", "space_group": "Pnma", "property": "effective masses", "method": {"name": "r²SCAN+rVV10 without spin–orbit coupling or phonons, as the bare bands' conductivity masses, averaged over each edge's carriers at 300 K", "program": "The DFT code and BoltzTraP2 26.3.1", "known_error": "We have no test on magnets or on bands as narrow as its electrons', whose masses depend strongly on the functional, and whose real carriers often hop as small polarons."}, "notes": ["A carrier's mass is the harmonic mean over directions.", "The distance to the next band is the least at one k-point, among the states within 0.1 eV of the edge.", "The masses are averaged over magnetic domains.", "The moments are held in their order, which a real crystal may have lost at 300 K. Another order, even of nearly the same energy, can halve or double a heavy mass.", "Values are capped at 50 mₑ. A heavier mass is only rough, and the interpolation's noise can make it far too light.", "The remaining notes are on the crystal's structure and ground state.", "Without a U, the gap in r²SCAN+rVV10 of a compound with moments on an open d shell can be several times too narrow.", "r²SCAN+rVV10 can choose the wrong magnetic order, or give one to a crystal that really has none."], "caution": "Some of these results are doubtful; see the notes after them.", "values": {"electron_mass_mₑ": 25, "electron_masses_by_direction_mₑ": {"along c": 12, "along b": 40, "along a": "over 50"}, "electron_density_of_states_mass_mₑ": 11, "effective_density_of_conduction_states_at_300_K_per_cm3": 8.6e+20, "distance_to_the_next_conduction_band_of_its_spin_eV": 0.0, "hole_mass_mₑ": 2.0, "hole_masses_by_direction_mₑ": {"along b": 0.75, "along a": 10, "along c": 15}, "hole_density_of_states_mass_mₑ": 3.3, "effective_density_of_valence_states_at_300_K_per_cm3": 1.5e+20, "distance_to_the_next_valence_band_of_its_spin_eV": 0.0}, "structure": {"cell": {"a": 10.092, "b": 7.846, "c": 12.761}, "sites": [["Cs", "4c", 0.0069, 0.25, 0.1658], ["Cs", "4c", 0.1267, 0.25, 0.6077], ["Cu", "4c", 0.2299, 0.25, 0.9197], ["Br", "4c", -0.0023, 0.25, 0.8799], ["Br", "4c", 0.3474, 0.25, 0.0816], ["Br", "8d", 0.203, 0.0183, 0.3554]], "relaxed_in": "r²SCAN+rVV10", "starting_structure": "a measured one from the Crystallography Open Database"}, "ground_state": {"method": "r²SCAN+rVV10", "program": "dft", "energy_above_hull_meV_per_atom": 11, "magnetic_order": "antiferromagnetic"}, "notes_on_the_results": {"notes": ["Electrons: 12.2 mₑ along c, 39.5 along b and 85 along a, with a harmonic mean of 25.2. Their density-of-states mass, with all bands and valleys, is 10.6 mₑ. At the edge's own wavevector, the next band of its spin lies 0.04 eV higher. Among the states within 0.1 eV of the edge, that vertical distance falls to zero.", "The gap of these bands, 0.55 eV, is well under HSE06's, 1.92, but HSE06 can overstate the gaps of such compounds, so either may be the nearer.", "The magnetic cell is twice as large as the crystal's primitive cell. That folds the bands, so the next band can be the same one, brought from another wavevector."]}, "run_times": {"this_property": ["r²SCAN+rVV10 single point with band energies, 8 runs (56 atoms, 24 k-points, spin-polarised): from 94 s (bands at 14 k-points) to 15 min (bands at 160 k-points) on 16 vCPUs (AMD EPYC), summing to 72 min.", "BoltzTraP2, band interpolation and Boltzmann transport (56 atoms, 36 bands, 345 irreducible k-points): 4 s on 4 vCPUs (Intel Xeon).", "Together these used 19 vCPU-hours."]}}